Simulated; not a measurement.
{"material": "Al0.75Sc0.25N with Lu on 2.08% of the cation sites, stress-free", "series": ["Al0.75Sc0.25N with 1 X on cation sites, in a cell of 48 formula units, stress-free: the element X changes", "Wurtzites with 1 Lu on cation sites, in a cell of 48 formula units, stress-free: the host changes", "Al0.75Sc0.25N with n Lu on cation sites, in a cell of 48 formula units, stress-free: the number n changes"], "method": "Plane-wave PAW DFT in our DFT code, with static nuclei, in a neutral periodic cell of 48 formula units, Al35Sc12LuN48. Structures were searched with the learned potential PET-MAD, which also proposed the steps, and relaxed on r²SCAN+rVV10's forces at the k-point (¼, ¼, ¼). Values in r²SCAN, PBEsol and LDA are each relaxed again in that functional, on its own lattice, and HSE06's are single points on the r²SCAN+rVV10 structures. Energies, gaps and charges are taken on four k-points that include Γ, after a search for lower electronic states, which also tries spin in the main method, and in the others if the gap is narrow. A gap is between the last filled and the first empty level there, a defect's included. The smooth cutoff is centred at 570 eV, or 510 eV in HSE06. The cell's size and c/a are free, and it keeps its hexagonal or cubic shape. The cations are in one fixed quasi-random arrangement. Coordinations are Hoppe's effective ones, with their weighted bond lengths. The layered structure is the wurtzite's own cell, relaxed with each column's mean buckling held at zero, so it needn't be a minimum. Rock salt and zinc blende have a quasi-random arrangement of their own. Two cells' levels are lined up by the mean electrostatic potential at their N atoms. There is no vibrational, surface or interface energy.", "known_errors": ["The checks against measurements give mean differences, for r²SCAN+rVV10 unless another method is named. Our marks were set beforehand. A value's is in brackets, and changes between compositions or stresses have to be within 50% of their size, with 80% going the right way.", "The lattice constant a, against AlScN and GaScN films: 0.8% off on 13 values (mark 1%); the changes are 31% off; 9 of 9 go the right way. This met our marks.", "The ratio c/a, against AlScN, AlBN, GaScN and ZnMgO films: 0.9% off on 20 values (mark 1.5%); the changes are 33% off; 12 of 12 go the right way. This met our marks.", "The HSE06 gap, against AlScN, AlBN, AlYN and ZnMgO films: 12% off on 13 values (mark 10%); the changes are 39% off; 7 of 8 go the right way. This missed our marks.", "The dopant's share past which rock salt is lower than wurtzite, against where it first appears in films: 33% off on 4 values (mark 25%). This missed our marks. It's 49% against 35 to 40% in AlScN, 37% against 58% in ZnMgO, and 19% against 30% in AlCrN.", "Other dopants weren't checked, nor the effects of vacancies or strain.", "VASP's r²SCAN+rVV10 differs by 1% on 7 energies (of 339 meV per formula unit on average).", "In undoped crystals, on 33 energies (of 350 meV per formula unit on average), the differences from the RPA are 3% for r²SCAN+rVV10, 5% for r²SCAN, 9% for PBEsol, 6% for LDA and 4% for HSE06.", "A doped cell's stress-free phases are searched twice, the second time harder. So a lower form may remain.", "Another quasi-random arrangement of the dopants changed 36 energies between phases by 5% on average, and 27 meV per formula unit at most."], "energy_over_the_wurtzite_phase_meV_per_formula_unit": {"layered hexagonal (held flat)": {"r²SCAN+rVV10": 113.0, "r²SCAN": 123.6, "PBEsol": 75.8, "LDA": 67.4, "HSE06": 111.7, "methods_agree_on_the_sign": "yes"}, "rock salt": {"r²SCAN+rVV10": 159.8, "r²SCAN": 204.8, "PBEsol": 77.8, "LDA": 57.1, "HSE06": 165.4, "methods_agree_on_the_sign": "yes"}, "zinc blende": {"r²SCAN+rVV10": 106.4, "r²SCAN": 105.4, "PBEsol": 99.5, "LDA": 102.8, "HSE06": 110.4, "methods_agree_on_the_sign": "yes"}}, "lowest_of_these": {"r²SCAN+rVV10": "wurtzite", "r²SCAN": "wurtzite", "PBEsol": "wurtzite", "LDA": "wurtzite", "HSE06": "wurtzite"}, "changes": {"from": "AlN with Sc on 25% of the cation sites, stress-free", "the layered hexagonal (held flat) phase's energy over the wurtzite phase's, in meV per formula unit": {"r²SCAN+rVV10": 1.4, "r²SCAN": 1.3, "PBEsol": 1.0, "LDA": 1.0, "HSE06": 2.0, "methods_agree_on_the_sign": "too close to tell"}, "the rock salt phase's energy over the wurtzite phase's, in meV per formula unit": {"r²SCAN+rVV10": 2.1, "r²SCAN": 2.4, "PBEsol": 3.3, "LDA": 3.7, "HSE06": 5.1, "methods_agree_on_the_sign": "yes"}, "the zinc blende phase's energy over the wurtzite phase's, in meV per formula unit": {"r²SCAN+rVV10": 6.6, "r²SCAN": 6.5, "PBEsol": 6.1, "LDA": 6.3, "HSE06": 6.7, "methods_agree_on_the_sign": "yes"}, "the wurtzite phase's gap, in eV": {"r²SCAN+rVV10": -0.01, "r²SCAN": -0.02, "PBEsol": 0.0, "LDA": 0.0, "HSE06": -0.02, "methods_agree_on_the_sign": "too close to tell"}, "the wurtzite phase's last filled and first empty levels, in eV": {"HSE06": [-0.01, -0.02]}}, "phases": {"wurtzite": {"search": "PET-MAD relaxed 51 starts, of which 51 kept this phase, and r²SCAN+rVV10 refined 2.", "r²SCAN+rVV10": {"a_A": 3.231, "c_A": 5.012, "c_over_a": 1.551, "mean_u": 0.3912, "least_and_most_buckling_of_a_column_A": [0.33, 0.63], "volume_per_cation_site_A3": 22.66, "by_element": {"Al": {"coordination": 4.0, "bond_A": 1.904, "bader_charge_e": 2.5}, "Sc": {"coordination": 4.0, "bond_A": 2.074, "bader_charge_e": 1.88}, "Lu": {"coordination": 4.0, "bond_A": 2.134, "bader_charge_e": 1.91}, "N": {"coordination": 3.8, "bond_A": 1.934, "bader_charge_e": -2.33}}}, "r²SCAN": {"a_A": 3.234, "c_A": 5.026}, "PBEsol": {"a_A": 3.237, "c_A": 5.003}, "LDA": {"a_A": 3.213, "c_A": 4.954}, "gap_eV": {"r²SCAN+rVV10": 3.92, "r²SCAN": 3.95, "PBEsol": 3.43, "LDA": 3.4, "HSE06": 4.79}}, "layered hexagonal (held flat)": {"r²SCAN+rVV10": {"a_A": 3.408, "c_A": 4.262, "c_over_a": 1.251, "mean_u": 0.5, "least_and_most_buckling_of_a_column_A": [0.0, 0.0], "volume_per_cation_site_A3": 21.43, "by_element": {"Al": {"coordination": 4.6, "bond_A": 1.971, "bader_charge_e": 2.51}, "Sc": {"coordination": 4.9, "bond_A": 2.104, "bader_charge_e": 1.88}, "Lu": {"coordination": 4.8, "bond_A": 2.154, "bader_charge_e": 1.91}, "N": {"coordination": 4.6, "bond_A": 2.002, "bader_charge_e": -2.34}}}, "r²SCAN": {"a_A": 3.412, "c_A": 4.269}, "PBEsol": {"a_A": 3.415, "c_A": 4.253}, "LDA": {"a_A": 3.388, "c_A": 4.213}, "gap_eV": {"r²SCAN+rVV10": 2.15, "r²SCAN": 2.17, "PBEsol": 1.75, "LDA": 1.7, "HSE06": 3.01}, "last_filled_and_first_empty_levels'_shifts_from_the_wurtzite_phase_eV": {"HSE06": [1.34, -0.44]}}, "rock salt": {"search": "PET-MAD relaxed 51 starts, of which 51 kept this phase, and r²SCAN+rVV10 refined 2.", "r²SCAN+rVV10": {"a_A": 4.188, "volume_per_cation_site_A3": 18.37, "by_element": {"Al": {"coordination": 5.9, "bond_A": 2.06, "bader_charge_e": 2.53}, "Sc": {"coordination": 5.9, "bond_A": 2.157, "bader_charge_e": 1.89}, "Lu": {"coordination": 5.9, "bond_A": 2.191, "bader_charge_e": 1.93}, "N": {"coordination": 5.8, "bond_A": 2.083, "bader_charge_e": -2.36}}}, "r²SCAN": {"a_A": 4.194}, "PBEsol": {"a_A": 4.189}, "LDA": {"a_A": 4.154}, "gap_eV": {"r²SCAN+rVV10": 1.85, "r²SCAN": 1.88, "PBEsol": 1.37, "LDA": 1.29, "HSE06": 2.7}, "last_filled_and_first_empty_levels'_shifts_from_the_wurtzite_phase_eV": {"HSE06": [1.21, -0.88]}}, "zinc blende": {"search": "PET-MAD relaxed 51 starts, of which 51 kept this phase, and r²SCAN+rVV10 refined 2.", "r²SCAN+rVV10": {"a_A": 4.505, "volume_per_cation_site_A3": 22.86, "by_element": {"Al": {"coordination": 4.0, "bond_A": 1.909, "bader_charge_e": 2.48}, "Sc": {"coordination": 4.0, "bond_A": 2.066, "bader_charge_e": 1.86}, "Lu": {"coordination": 4.0, "bond_A": 2.128, "bader_charge_e": 1.88}, "N": {"coordination": 3.8, "bond_A": 1.939, "bader_charge_e": -2.32}}}, "r²SCAN": {"a_A": 4.512}, "PBEsol": {"a_A": 4.509}, "LDA": {"a_A": 4.472}, "gap_eV": {"r²SCAN+rVV10": 3.3, "r²SCAN": 3.34, "PBEsol": 2.83, "LDA": 2.83, "HSE06": 4.08}, "last_filled_and_first_empty_levels'_shifts_from_the_wurtzite_phase_eV": {"HSE06": [-0.08, -0.78]}}}, "r²SCAN+rVV10_structure_of_the_wurtzite_phase": {"cell_A": [[9.693, 0.0, 0.0], [0.0, 11.192, 0.0], [0.0, 0.0, 10.025]], "fractional_positions": {"Al": "0.9984 0.0052 0.0011; 0.1619 0.2505 0.0022; 0.9990 0.1631 0.2513; 0.1623 0.4062 0.2488; 0.9934 0.0015 0.5020; 0.1535 0.2530 0.5015; 0.9946 0.1686 0.7522; 0.1587 0.4141 0.7535; 0.9987 0.4933 0.9947; 0.1594 0.9232 0.2567; 0.9948 0.4966 0.5107; 0.1574 0.7539 0.5140; 0.9903 0.6633 0.7507; 0.1591 0.9227 0.7480; 0.3316 0.1737 0.2630; 0.5033 0.4108 0.2571; 0.5097 0.2492 0.4996; 0.3326 0.4950 0.0067; 0.5030 0.7485 0.9961; 0.5072 0.9222 0.2582; 0.5108 0.7518 0.5059; 0.5047 0.9135 0.7458; 0.8358 0.2475 0.9996; 0.6687 0.1623 0.2583; 0.6743 0.9984 0.5048; 0.8345 0.2491 0.5047; 0.6755 0.1642 0.7472; 0.8356 0.4149 0.7538; 0.6662 0.5018 0.9975; 0.8339 0.7513 0.9958; 0.8337 0.9235 0.2540; 0.6770 0.5022 0.5059; 0.8331 0.7514 0.5088; 0.6759 0.6701 0.7541; 0.8398 0.9168 0.7493", "Sc": "0.1607 0.7537 0.9806; 0.3312 0.0003 0.0076; 0.5037 0.2533 0.0017; 0.3329 0.9955 0.4832; 0.3285 0.1652 0.7355; 0.5048 0.4178 0.7399; 0.3351 0.6741 0.2425; 0.3270 0.4962 0.4844; 0.3354 0.6667 0.7409; 0.6727 0.9953 0.9935; 0.8324 0.4084 0.2448; 0.6653 0.6717 0.2429", "Lu": "0.0018 0.6681 0.2491", "N": "0.9991 0.0028 0.1931; 0.1649 0.2437 0.1947; 0.9959 0.1642 0.4418; 0.1439 0.4106 0.4368; 0.9972 0.0061 0.6908; 0.1462 0.2560 0.6894; 0.9988 0.1692 0.9433; 0.1668 0.4147 0.9444; 0.0106 0.4872 0.1804; 0.1716 0.7713 0.1851; 0.9979 0.6634 0.4664; 0.1451 0.9105 0.4446; 0.9979 0.4984 0.7009; 0.1493 0.7567 0.7077; 0.9835 0.6547 0.9425; 0.1552 0.9318 0.9344; 0.3334 0.0057 0.2283; 0.5022 0.2458 0.2125; 0.3300 0.1848 0.4556; 0.5191 0.4137 0.4498; 0.3332 0.9831 0.6924; 0.5160 0.2408 0.6885; 0.3233 0.1739 0.9439; 0.4996 0.4285 0.9459; 0.3325 0.4838 0.2054; 0.5003 0.7699 0.1837; 0.3321 0.6846 0.4612; 0.5205 0.9108 0.4455; 0.3170 0.4904 0.6883; 0.5192 0.7522 0.6930; 0.3434 0.6575 0.9554; 0.4979 0.9056 0.9330; 0.6673 0.0030 0.2029; 0.8322 0.2321 0.1893; 0.6725 0.1630 0.4483; 0.8343 0.4145 0.4540; 0.6727 0.9984 0.6976; 0.8343 0.2510 0.6941; 0.6794 0.1702 0.9343; 0.8308 0.4128 0.9472; 0.6542 0.4943 0.1857; 0.8305 0.7691 0.1827; 0.6719 0.6656 0.4514; 0.8346 0.9152 0.4459; 0.6850 0.5095 0.6954; 0.8344 0.7538 0.6974; 0.6695 0.6677 0.9472; 0.8509 0.9108 0.9365"}}, "run_times": ["one phase's search with PET-MAD, and its r²SCAN+rVV10 relaxations in our DFT code, 6 runs (96 atoms): 101 to 224 s each on 8 vCPUs (AMD EPYC, Intel Xeon).", "one route's r²SCAN+rVV10 relaxations and elastic bands in our DFT code, with starts and steps from PET-MAD (96 atoms): 483 s on 8 vCPUs (AMD EPYC).", "r²SCAN+rVV10 single points in our DFT code, with a search for lower electronic states and Bader charges (96 atoms): 786 s on 8 vCPUs (Intel Xeon).", "the phases, bands and saddle relaxed again in r²SCAN, in our DFT code, with steps from PET-MAD (96 atoms): 599 s on 8 vCPUs (Intel Xeon).", "r²SCAN single points in our DFT code, with a search for lower electronic states (96 atoms): 378 s on 8 vCPUs (Intel Xeon).", "the phases, bands and saddle relaxed again in PBEsol, in our DFT code, with steps from PET-MAD (96 atoms): 417 s on 8 vCPUs (Intel Xeon).", "PBEsol single points in our DFT code, with a search for lower electronic states (96 atoms): 67 s on 8 vCPUs (AMD EPYC).", "the phases, bands and saddle relaxed again in LDA, in our DFT code, with steps from PET-MAD (96 atoms): 589 s on 8 vCPUs (Intel Xeon).", "LDA single points in our DFT code, with a search for lower electronic states (96 atoms): 113 s on 8 vCPUs (Intel Xeon).", "HSE06 single points in our DFT code, with a search for lower electronic states (96 atoms): 40 s on one H100."]}